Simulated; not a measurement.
{"formula": "C13H14N2O2", "space_group": "P-1", "property": "spin–orbit splittings at the band edges", "method": {"name": "r²SCAN with spin–orbit coupling", "program": "dft", "known_error": "In our tests on 11 semiconductors with no atom heavier than tellurium, r²SCAN's split-off energies were typically 5% under the measured ones (in Carrier and Wei, arXiv:cond-mat/0403409), while its gaps are usually too narrow, and its spin splittings have had only one test against measurement (Sakano et al., arXiv:1205.3005)."}, "notes": ["The bands, and so the gap, were made self-consistent with spin–orbit coupling, with no atom moved.", "The crystal has an inversion, which with time reversal keeps every level twofold, so no band's spins are split.", "Coordinates of k are in the reciprocal axes of the conventional cell."], "caution": "The crystal's structure or ground state is in some doubt; see the notes after the results.", "structure": {"cell": {"a": 5.028, "b": 8.97, "c": 12.753, "alpha": 76.73, "beta": 82.82, "gamma": 79.6}, "sites": [["C", "2i", 0.0355, 0.3417, 0.2576], ["C", "2i", 0.072, 0.442, 0.1586], ["C", "2i", 0.1305, 0.435, 0.8767], ["C", "2i", 0.1684, 0.2587, 0.6115], ["C", "2i", 0.207, 0.6361, 0.6767], ["C", "2i", 0.2607, 0.9957, 0.7397], ["C", "2i", 0.2567, 0.8707, 0.9364], ["C", "2i", 0.3092, 0.3402, 0.5151], ["C", "2i", 0.3461, 1.0028, 0.8486], ["C", "2i", 0.3704, 0.4137, 0.8111], ["C", "2i", 0.4101, 0.5126, 0.7115], ["C", "2i", 0.4314, 0.8966, 0.4166], ["C", "2i", 0.4492, 0.7506, 0.5041], ["H", "2i", 0.0404, 0.0046, 0.743], ["H", "2i", 0.0358, 0.8786, 0.9438], ["H", "2i", 0.0845, 0.8357, 0.5659], ["H", "2i", 0.0998, 0.3573, 0.9543], ["H", "2i", 0.1922, 0.2456, 0.2856], ["H", "2i", 0.2615, 0.4252, 0.1089], ["H", "2i", 0.2229, 0.4531, 0.4722], ["H", "2i", 0.2557, 0.1147, 0.8679], ["H", "2i", 0.3173, 0.8733, 1.0151], ["H", "2i", 0.3514, 0.885, 0.7189], ["H", "2i", 0.3426, 0.7576, 0.918], ["H", "2i", 0.4, 0.5085, 0.3358], ["H", "2i", 0.4331, 0.003, 0.1575], ["H", "2i", 0.467, 0.6803, 0.1637], ["O", "2i", 0.0569, 0.7062, 0.3451], ["O", "2i", 0.2492, 0.0077, 0.4108], ["N", "2i", 0.2373, 0.7436, 0.5792], ["N", "2i", 0.3394, 0.1172, 0.6513]], "relaxed_in": "r²SCAN+rVV10", "starting_structure": "a measured one from the Crystallography Open Database"}, "values": {"r²SCAN_gap_without_the_coupling_eV": 1.83, "r²SCAN_gap_with_the_coupling_eV": 1.83, "valence_top_at": "zone-boundary point k = (0.5, 0, 0.5)", "conduction_bottom_at": "zone-boundary point k = (0.5, 0, 0.5)", "valence_spin_splitting_meV": 0, "valence_spin_splitting_coefficient_α_eV_Å": 0, "conduction_spin_splitting_meV": 0, "conduction_spin_splitting_coefficient_α_eV_Å": 0}, "ground_state": {"method": "r²SCAN+rVV10", "program": "dft", "energy_above_hull_meV_per_atom": 161, "magnetic_order": "none"}, "notes_on_the_results": {"notes": ["Without the coupling, neither edge is a threefold level that lies clear of the other bands, so no split-off energy is given.", "The remaining notes are on the crystal's structure and ground state.", "Its volume ends 8% smaller than in the measured structure from which it began. The calculation leaves out thermal and zero-point expansion.", "In our tests on crystals of molecules, so narrow a gap in r²SCAN+rVV10 was typically 25 to 40% narrower than HSE06's, which may itself be too narrow."]}, "run_times": {"this_property": ["r²SCAN single point, 2 runs (62 atoms): 15 s (24 k-points) and 29 s (80 k-points) on 16 vCPUs (Intel Xeon).", "r²SCAN single point with band energies, 3 runs (62 atoms, 24 k-points): from 16 s (bands at 30 k-points) to 48 s (bands at 81 k-points) on 16 vCPUs (Intel Xeon), summing to 97 s.", "r²SCAN+SOC single point with band energies (62 atoms, 24 k-points, with a search for the band edges over many further k-points): 54 s on 16 vCPUs (Intel Xeon).", "Together these used 52 vCPU-minutes."]}}